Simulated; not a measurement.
{"formula": "Mg2Ir3Zn6", "space_group": "C2/m", "property": "orbital make-up of the electronic states", "method": {"name": "r²SCAN, with Löwdin's projections of the states", "program": "our DFT code", "known_error": "In our tests on 61 crystals, our DFT code and VASP agreed within 0.05 eV on a centre and 1 point on a share nine times in ten, but another choice of orbitals often changes a share by 10 to 60% of itself, and typically moves a centre by 0.1 eV, or by 0.3 for an early metal's d and 0.7 for a metal's p."}, "notes": ["Our DFT code projects the states on free atoms' orbitals, made orthogonal by Löwdin's method, and our own script averages over energy, so counts and shares are approximate.", "A shell's centre is the mean energy of the middle 80% of its filled states, over all its element's atoms, and its marks are the means around their 10% and 90% points. Its count includes its share of the bonds, so a formally empty shell has one too.", "In our tests against measurement (in arXiv:1505.05245 and arXiv:2007.11150), r²SCAN put the d states of Zn and Cd 1.6 to 3.2 eV too high.", "Energies are from the Fermi level, and states are counted down to −12 eV, or −17 for Zn 3d. A shell may have gaps between its marks, so its centre is a mean and needn't be a level. Weight in a distant band can pull a mark far out, and the centre too.", "Densities of states are of both spins, and are converged to about 5%, except beside narrow peaks and in dips. Those at the Fermi level are averaged over about 0.1 eV, so beside a steep edge they take in its tail.", "These states are calculated without spin–orbit coupling, which would split Ir 5d."], "caution": "Some of these results are doubtful; see the notes after them.", "values": {"filled_shells": {"Ir 5d": {"electrons_per_atom": 8.6, "centre_eV": -2.43, "lower_mark_eV": -5.0, "upper_mark_eV": -0.9}, "Zn 3d": {"electrons_per_atom": 10.0, "centre_eV": -7.44, "lower_mark_eV": -7.9, "upper_mark_eV": -6.9}}, "states_at_the_fermi_level_per_eV_per_atom": 0.37, "mean_states_per_eV_per_atom_in_ranges_from_the_fermi_level": {"−1.5 to 0 eV": 0.55, "−0.3 to 0 eV": 0.4, "0 to 0.3 eV": 0.33, "0 to 1.5 eV": 0.26}, "shares_at_the_fermi_level_percent": {"Ir 5d": 45, "Zn 3d": 2, "the rest": 53}, "states_at_the_fermi_level_per_eV_per_atom_of_its_element": {"Ir 5d": 0.61, "Zn 3d": 0.011}}, "structure": {"cell": {"a": 8.892, "b": 3.689, "c": 9.782, "beta": 102.94}, "sites": [["Mg", "4i", 0.1841, 0, 0.2719], ["Ir", "2a", 0, 0, 0], ["Ir", "4i", 0.0886, 0, 0.6445], ["Zn", "4i", 0.2696, 0, 0.9139], ["Zn", "4i", 0.3696, 0, 0.5378], ["Zn", "4i", 0.4522, 0, 0.1752]], "relaxed_in": "r²SCAN", "starting_structure": "a calculated one from the Alexandria database"}, "ground_state": {"method": "r²SCAN", "program": "our DFT code", "energy_above_hull_meV_per_atom": 73, "magnetic_order": "none"}, "notes_on_the_results": {"notes": ["Within 1.5 eV of the Fermi level the density of states, per eV and atom and averaged over about 0.1 eV, is highest (0.84) at −1.40 eV. Within 1.5 eV of the Fermi level it is lowest (0.21) at +1.40 eV.", "The rest of the states lies in shells that aren't named, such as most elements' outer s, or in no orbital, as between the atoms. At the Fermi level it is so large that the named shells are a poor description. Most metals' empty p shells aren't projected on, so their neighbours' counts and shares take in part of that weight."]}, "run_times": {"this_property": ["Our DFT code, r²SCAN single point with density of states (11 atoms, 484 k-points, 2,527-point k-mesh for the density of states): 58 s on 16 vCPUs (AMD EPYC)."]}}